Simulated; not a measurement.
{"formula": "BaTi4O9", "space_group": "Pmmn", "property": "point defect", "of": {"defect": "Al on Ti's site", "site": ["Ti", "4e", 0.25, 0.538, 0.695]}, "method": {"name": "HSE06 supercell at one k-point, with the atoms relaxed from where r²SCAN left them after a search in PBEsol, and corrected for its size", "program": "VASP 6.6.1, with our DFT code for the band gap and the permittivities, and pydefect 0.10.1 for the correction", "known_error": "Only two deep acceptors' levels were checked, which were 0.06 and 0.13 eV deeper than measured; those tests had no relaxation in the hybrid."}, "notes": ["An element's sites are numbered in the order in which the structure lists them.", "The remaining notes are on the crystal's structure and ground state.", "In a wide-gap oxide of Ti, V, Nb, Ta, Mo or W, the gap in r²SCAN is typically 0 to 15% below the measured edge of absorption, by our tests."], "caution": "Some of these results are doubtful; see the notes after them.", "values": {"stable_charges": null, "transition_levels": null}, "structure": {"origin_choice": 2, "cell": {"a": 3.786, "b": 14.571, "c": 6.323}, "sites": [["Ba", "2a", 0.25, 0.25, 0.2118], ["Ti", "4e", 0.25, 0.538, 0.695], ["Ti", "4e", 0.25, 0.6284, 0.248], ["O", "2b", 0.25, 0.75, 0.1604], ["O", "4e", 0.25, 0.0104, 0.3485], ["O", "4e", 0.25, 0.0994, 0.7593], ["O", "4e", 0.25, 0.5956, 0.938], ["O", "4e", 0.25, 0.6511, 0.5431]], "relaxed_in": "r²SCAN", "starting_structure": "a calculated one from the Materials Project"}, "ground_state": {"method": "r²SCAN", "program": "our DFT code", "energy_above_hull_meV_per_atom": 9, "magnetic_order": "none"}, "notes_on_the_results": {"notes": ["Charges from +3 to −1 were calculated, in a supercell of 112 atoms whose images lie 9.9 Å apart. There, at one mean-value k-point, away from Γ, VASP relaxed 52 defect structures with PBEsol, and then, with r²SCAN, the best at each charge that the defect held. A relaxation stops, often at its first step in the second functional, once it is predicted to gain under 4 meV more in the first or 8 meV in the second, and that gain is counted. One that runs out of steps may have up to 50 meV left. The size correction (after Kumagai and Oba) uses a static permittivity of 37 to 57 by axis. Each of two sites of Ti had its own search through the charges. The numbers here are for the site Ti1, on which the defect costs least in r²SCAN, to within 0.05 eV, at a charge of +2.", "VASP then relaxed the perfect cell and five of the defect's structures in HSE06, on the same lattice. The perfect cell's atoms moved by up to 0.04 Å, which gained 0.11 eV, and the defect's structures were given the same moves beforehand. The valence-band top is the perfect cell's highest level, moved by r²SCAN's step from its k-point to the true top. The gap of 4.44 eV is HSE06's by our DFT code on r²SCAN's structure, plus the 0.01 eV by which relaxing widened it at the cell's k-point.", "With r²SCAN, VASP also ran the states that are stable or nearly so in a larger supercell, of 224 atoms whose images lie 14.7 Å apart, but not every run there finished and came to rest. So they all keep the first cell's energies.", "Its levels in HSE06 aren't settled, since not every run finished soundly.", "Counting from the valence-band top, the study from r²SCAN's energies, in HSE06's gap of 4.43 eV on r²SCAN's structure, has (+3/+2) at 0.32 eV; (+2/−1) at 1.25 eV. Not all of that study's levels are settled.", "These further numbers aren't settled. By HSE06's own states, at +2, +1, 0 and −1, (+2/+1) lies 1.40 eV above the valence-band top, and (+1/−1) lies 1.41 eV above the valence-band top."]}, "run_times": {"this_property": ["Our DFT code, r²SCAN single point (28 atoms, 24 k-points): 21 s on 4 vCPUs (AMD EPYC).", "Our DFT code, HSE06 single point with band energies (28 atoms, 18 k-points, bands at 8 k-points): 3.5 min on 16 vCPUs (AMD EPYC).", "Our DFT code, r²SCAN single point with band energies (28 atoms, 64 k-points, bands at 4 k-points): 36 s on 4 vCPUs (AMD EPYC).", "Our DFT code, r²SCAN DFPT Γ-point phonons, permittivity and Born charges with their ground state (28 atoms, 24 k-points, further k-points of its own for the field's response): 1.8 min on 16 vCPUs (Intel Xeon).", "pydefect, finite-size charge corrections, 57 runs: 2 to 4 s each on 4 vCPUs, summing to 2.4 min.", "Its runs, timed or not, include those on the perfect crystal, and the semilocal search for the defect's structures."]}}